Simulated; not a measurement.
{"formula": "HgSnSe", "space_group": "Cmme", "property": "surface energy and work function", "of": {"face": "(1 1 0)", "termination": "half a plane of Hg, with SnSe at 1.05 Å beneath it as cut"}, "method": {"name": "r²SCAN+rVV10 on a slab", "program": "dft"}, "notes": ["The cut leaves half of one plane on each side, and a face that ends in a whole plane can have very different values.", "The cut breaks 10.6 Sn–Se (2.96 to 3.01 Å), 5.3 Hg–Hg (2.96 to 3.01 Å) and 2.6 Hg–Sn (3.36 Å) bonds per nm², for the two new faces together.", "The slab is bare and stoichiometric. A learned potential (PET-OMat) chose its cut and starting positions, from which r²SCAN+rVV10 relaxed it.", "The values leave out spin–orbit coupling."], "caution": "Some of these results are doubtful; see the notes after them.", "structure": {"cell": {"a": 5.913, "b": 6.014, "c": 8.958}, "sites": [["Hg", "4c", 0, 0, 0], ["Sn", "4g", 0, 0.25, 0.3358], ["Se", "4g", 0, 0.25, 0.6445]], "relaxed_in": "r²SCAN+rVV10", "starting_structure": "a calculated one from the Alexandria database", "slab": {"atoms": 48, "thickness_A": 16.9, "surface_cell": {"a": 4.22, "b": 17.92, "gamma": 90.0}}}, "values": {"surface_energy_J_per_m2": null, "work_function_eV": null}, "ground_state": {"method": "r²SCAN+rVV10", "program": "dft", "energy_above_hull_meV_per_atom": 43, "magnetic_order": "none"}, "notes_on_the_results": {"notes": ["More than 3.5 Å below the face, neighbouring atoms move 0.8 Å against each other as the slab relaxes, so it may no longer be a piece of this crystal. So its figures are unreliable, and none is given as a value.", "The remaining notes are on the crystal's structure and ground state.", "The crystal's relaxation began in space group C2/m with 6 atoms in the primitive cell, and ended within 0.03 Å of the higher symmetry of space group Cmme."], "on_the_method": {"known_error": "None applies, since it gives no value."}}, "run_times": {"this_property": ["The learned potential PET-OMat, first guess at the structure, which DFT may not use (6 atoms): 15 s on 4 vCPUs (AMD EPYC).", "The learned potential PET-OMat, screening and relaxations of candidate slabs, 4 runs (at most 112 atoms): from 66 s (1 face) to 4.9 min (13 faces) on 16 vCPUs, summing to 9.2 min.", "r²SCAN+rVV10 relaxation in a fixed cell, 6 runs (cell with vacuum): from 1.8 min (30 atoms, 35 k-points, 7 steps) to 6.1 min (48 atoms, 27 k-points, 13 steps) on 16 vCPUs (AMD EPYC), summing to 23 min.", "r²SCAN+rVV10 single point, 11 runs: from 27 s (6 atoms, 1,326 k-points) to 3.8 min (48 atoms, 49 k-points, cell with vacuum) on 16 vCPUs (AMD EPYC), summing to 17 min.", "Together these used 13 vCPU-hours.", "These runs were for 6 cuts of its faces together."]}}